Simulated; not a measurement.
{"formula": "MnCoGe", "space_group": "P3m1", "property": "vacancy", "of": {"defect": "Co vacancy", "charge": 0}, "method": {"name": "r²SCAN supercell, relaxed in a fixed cell", "program": "dft", "known_error": "In 25 pure metals the vacancy's energy was 0.3 eV from the measured one on average and up to 1.1 eV off; no alloy or metallic compound was checked, and of magnetic compounds only two oxides, whose O vacancies were 0.3 and 0.9 eV too high."}, "notes": ["An element's sites are numbered in the order in which the structure lists them.", "The remaining notes are on the crystal's structure and ground state.", "r²SCAN puts the magnetic metals Cr, Fe and Co too low in energy beside many of their compounds, so one that has been made can seem unstable, most of all where that element is among its competing phases.", "r²SCAN can give a metal moments that are too large, or that the real one lacks, and can choose the wrong order.", "r²SCAN's large moments on Mn made several metals' volumes over 5% too large in our tests."], "caution": "The crystal's structure or ground state is in some doubt; see the notes after the results.", "structure": {"cell": {"a": 4.05, "c": 5.414}, "sites": [["Mn", "1a", 0, 0, 0], ["Mn", "1a", 0, 0, 0.4982], ["Co", "1b", "1/3", "2/3", 0.218], ["Co", "1c", "2/3", "1/3", 0.7158], ["Ge", "1b", "1/3", "2/3", 0.7558], ["Ge", "1c", "2/3", "1/3", 0.2599]], "relaxed_in": "r²SCAN", "starting_structure": "a calculated one from the Materials Project"}, "values": {"formation_energy_with_its_atom_put_in_its_element_eV": null, "element_as": null, "change_of_net_moment_muB": null}, "ground_state": {"method": "r²SCAN", "program": "dft", "energy_above_hull_meV_per_atom": 66, "magnetic_order": "antiferromagnetic", "kind_of_order_is_decided_in_this_method": false}, "notes_on_the_results": {"notes": ["Its energy isn't settled. The crystal itself has a lower form, into which the defect lets it relax. With the atom put back, the supercell of 84 atoms relaxes to 13 meV per atom under the crystal, or 1.12 eV in all. There Co has moved furthest, by 0.74 Å, and to within 0.1 Å the space group is P1. It changes the moments of atoms over 5.0 Å away by up to 0.6 μB, so the supercell has left the crystal's magnetic state. In a supercell of 84 atoms that repeats every 10.7 Å, the calculation gave 0.95 eV for the vacancy on Co2, against ferromagnetic fcc Co (space group Fm-3m, lower in r²SCAN than its usual form). The vacancy is set against the supercell relaxed without it, which lies 1.12 eV under the undistorted crystal. The cell's net moment changed by 2.36 μB. A lone vacancy's energy in this crystal may be very different, so nothing here counts as a value. A learned potential (PET-OMat) gave DFT its first guess.", "The remaining notes are on the crystal's structure and ground state.", "The crystal's structure is within 0.1 Å of space group P6_3mc.", "The crystal's relaxation began in space group P6_3/mmc with 6 atoms in the primitive cell, and didn't keep that symmetry.", "The crystal lies 66 meV per atom above another structure of this formula, one built by analogy with a form of MnRhGe, in space group Ima2.", "Another structure of this formula, one from the Materials Project in space group Pnma, lies 45 meV per atom below the crystal.", "The magnetic order is undecided, since the lowest states are too close to rank with confidence.", "Against the structure on which the magnetic orders were first compared, the lowest one's relaxation strains the crystal by up to 1.4% and shifts atoms by up to 0.14 Å."]}, "run_times": {"this_property": ["The learned potential PET-OMat, relaxations of a supercell with a vacancy (83 atoms, 2 defect positions): 79 s on 16 vCPUs (AMD EPYC).", "r²SCAN relaxation in a fixed cell, 4 runs (83 atoms, 18 k-points, spin-polarised): from 4.6 min (7 steps) to 26 min (31 steps) on 16 vCPUs, summing to 48 min.", "r²SCAN relaxation in a fixed cell (84 atoms, 18 k-points, spin-polarised, 26 steps): 50 s on one H100 GPU.", "r²SCAN single point, 2 runs (spin-polarised): 92 s (83 atoms, 18 k-points) and 2.5 min (12 atoms, 1,260 k-points) on 16 vCPUs (AMD EPYC).", "r²SCAN single point (12 atoms, 126 k-points, spin-polarised): 1.9 min on 4 vCPUs (Intel Xeon Platinum 8259CL).", "r²SCAN single point (83 atoms, 18 k-points, spin-polarised): 8 s on one H100 GPU.", "r²SCAN single point, 2 runs (180 k-points, spin-polarised): 21 min (84 atoms) and 32 min (83 atoms) on 32 vCPUs (Intel Xeon).", "Together these used 43 vCPU-hours and 58 s of an H100.", "Its runs, timed or not, include those on the perfect crystal, but not any shared ones behind its element's energy."]}}